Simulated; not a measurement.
{"formula": "V2O3F3", "space_group": "Cm", "property": "magnetic ground state among collinear orders", "method": {"name": "r²SCAN+U+rVV10 (U = 1 eV on V)", "program": "dft", "known_error": "On oxides and halides with a U in our tests, it told rightly whether a magnet has a net moment or is an antiferromagnet in 158 of 184, missed measured ordered moments by 0.3 μB on average, and gave an order to 10 of 11 that really have none. Its competing phases and elements may have used any of our builds. Put on one zero, their energies agreed within 0.13 meV per atom in nine of ten, but about one magnetic run in fifty ended in another state."}, "notes": ["The moments are spins alone, and a site's is that within a sphere whose radius is about 0.4 of its atom's shortest bond.", "A label such as V1 counts that element's sites, in the structure's order.", "A U can give moments to a compound with one d electron that really has none, as it does the metal SrVO₃, and VO₂, whose ions really pair."], "caution": "Some of these results are doubtful; see the notes after them.", "structure": {"cell": {"a": 4.739, "b": 8.485, "c": 4.72, "beta": 103.83}, "sites": [["V", "2a", 0, 0, 0], ["V", "2a", 0.4847, 0, 0.4322], ["O", "2a", 0.6998, 0, 0.2054], ["O", "4b", 0.1881, 0.1451, 0.1917], ["F", "2a", 0.1958, 0, 0.696], ["F", "4b", 0.2049, 0.3582, 0.7127]], "relaxed_in": "r²SCAN+U+rVV10 (U = 1 eV on V)", "starting_structure": "a calculated one from the Alexandria database"}, "values": {"magnetic_order": "antiferromagnetic", "kind_of_order_is_decided_in_this_method": false, "net_moment_μB_per_formula_unit": 0.0, "site_moments_μB": {"V1": [0.03, -0.03], "V2": [0.72, -0.72], "O1": [0.1, -0.1]}, "list_of_orders": [{"order": "the ground state's order (spins opposed in none of the V2–V2 pairs at 4.72 Å, none at 4.74 Å and all at 4.86 Å)", "energy_meV_per_magnetic_atom": -0.3}, {"order": "parallel spins", "energy_meV_per_magnetic_atom": 0}, {"order": "spins opposed in all of the V2–V2 pairs at 4.72 Å, none at 4.74 Å and all at 4.86 Å", "energy_meV_per_magnetic_atom": 0.6}, {"order": "spins opposed in none of the V2–V2 pairs at 4.72 Å, all at 4.74 Å and half at 4.86 Å", "energy_meV_per_magnetic_atom": 0.7}]}, "ground_state": {"method": "r²SCAN+U+rVV10", "program": "dft", "energy_above_hull_meV_per_atom": 77}, "notes_on_the_results": {"notes": ["By their coarse meshes of k-points, the list's energies can be several meV off.", "The crystal's relaxation began in space group P1 with 8 atoms in the primitive cell, and ended within 0.03 Å of the higher symmetry of space group Cm.", "Another structure of this formula, one from the Materials Project in space group P1, lies 65 meV per atom below the crystal.", "The magnetic order is undecided, since the lowest states are too close to rank with confidence. One of them has a net moment of 1.0 μB per formula unit, and the values are for another. Spins are parallel out to 4.74 Å, and opposed in all of the V2–V2 pairs at 4.86 Å and in none at 5.83 Å. The spins form alternating (010) layers, 4.2 Å apart.", "This is the lowest state found from 13 collinear starts. The list's distances and energies, per magnetic atom, are from rougher runs with fewer k-points, on the structure relaxed from parallel spins. With the two compared states relaxed and with the full k-points, this state lies 0.3 meV per magnetic atom below parallel spins. In the rougher runs, an opposed order at +0.7 meV per magnetic atom has a gap in r²SCAN+U+rVV10 that is 0.22 eV wider than parallel spins'. The list leaves out further states, from +1.0 up. The atoms that count as magnetic here are half of the V.", "The electrons with a U may settle in several states, and this is the lowest that a search found in this cell."]}}